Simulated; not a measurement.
{"series": "Dopants on 1.56% of the Zn sites of ZnTe (2.8×10²⁰ cm⁻³)", "what_changes": "the dopant", "about": "These values are gathered from the members' own records, and the series may have further members that aren't given here. A pair of members is compared in the methods that have both. The methods disagree on it if two put it in opposite orders, each by more than any stated margin, and it's otherwise too close to tell if one is within that margin. Signs are counted likewise. A percentage is null where the mean size is within the margin. Agreement between methods doesn't show that they're right.", "quantities": [{"quantity": "free electrons for each dopant, with holes negative", "methods_and_checks": ["Plane-wave PAW calculations in VASP 6.6.1 (our patched build) of ordered supercells with the undoped lattice, on r²SCAN's structures (with rVV10 in a layered host), with no spin–orbit coupling. Our own script unfolds their bands onto the host's."], "members": [{"member": "Li", "r²SCAN": -1.0, "TASK": -1.0, "LAK": -1.0}, {"member": "Na", "r²SCAN": -1.0, "TASK": -1.0, "LAK": -1.0}, {"member": "Al", "r²SCAN": 1.0, "TASK": 1.0, "LAK": 1.0}, {"member": "Cu", "note": "In TASK and LAK its carriers are neither clearly free nor clearly bound. In TASK and LAK a band edge isn't well defined. In r²SCAN it mixes so much with the band that its mass is rough.", "r²SCAN": -1.0}, {"member": "Ga", "note": "In r²SCAN, TASK and LAK it has a moment. In r²SCAN its carriers are neither clearly free nor clearly bound. In r²SCAN and LAK a band edge isn't well defined. In TASK other states lie between the host's edges, so the cell's own gap is narrower.", "TASK": 0.0, "LAK": 0.0}, {"member": "In", "note": "In r²SCAN, TASK and LAK it has a moment. In r²SCAN its carriers are neither clearly free nor clearly bound. In r²SCAN and TASK a band edge isn't well defined. In LAK other states lie between the host's edges, so the cell's own gap is narrower.", "TASK": 0.0, "LAK": 0.0}], "agreement": {"margin": 0.15, "all methods": {"on_each_member's_sign": {"agree": 3, "disagree": 0, "too_close_to_tell": 2}, "on_each_pair's_order": {"agree": 8, "disagree": 0, "too_close_to_tell": 2}}, "LAK against TASK": {"on_each_member's_sign": {"agree": 3, "disagree": 0, "too_close_to_tell": 2}, "on_each_pair's_order": {"agree": 8, "disagree": 0, "too_close_to_tell": 2}, "mean_difference": 0.0, "mean_absolute_difference_as_percent_of_the_mean_size": 0.0, "mean_absolute_difference_in_changes_between_members_as_percent_of_their_mean_size": 0.0}, "r²SCAN against TASK": {"on_each_member's_sign": {"agree": 3, "disagree": 0}, "on_each_pair's_order": {"agree": 2, "disagree": 0, "too_close_to_tell": 1}, "mean_difference": 0.0, "mean_absolute_difference_as_percent_of_the_mean_size": 0.0, "mean_absolute_difference_in_changes_between_members_as_percent_of_their_mean_size": 0.0}}}, {"quantity": "the change in the gap between the host's band edges, at the undoped lattice, in eV", "methods_and_checks": ["Plane-wave PAW calculations in VASP 6.6.1 (our patched build) of ordered supercells with the undoped lattice, on r²SCAN's structures (with rVV10 in a layered host), with no spin–orbit coupling. Our own script unfolds their bands onto the host's. None of these functionals has the carriers' dynamical screening, which narrows a real doped crystal's gap, and only the hybrid has part of their exchange. The gap's narrowing by carriers missed our check: for Si in β-Ga₂O₃ and Zn in GaAs, HSE06 gave only about 12% of that inferred from measurements, and the meta-GGAs about 5%. For 11 isovalent dopants in tetrahedral hosts and In₂O₃, HSE06's change of gap, with the lattice free, always had the measured sign, and a median error of 0.02 eV, or 18% (15 to 34% in the meta-GGAs). It missed our check on the differences between one host's dopants. The array's shape matters. For 147 dopants in two shapes of cell, scaled to one concentration, r²SCAN's change of gap differed by a median of 0.012 eV (28% of it), and for one in ten by over 0.04 eV, or more than its own size. The edges are the host's own, at Γ and at Γ, and each is the mean of any states that the dopant splits, at one k-point of the cell. Its own states, a split-off one or another valley may lie further into the gap."], "members": [{"member": "Li", "r²SCAN": 0.005, "TASK": 0.002, "LAK": 0.0}, {"member": "Na", "r²SCAN": -0.016, "TASK": -0.019, "LAK": -0.021}, {"member": "Al", "r²SCAN": -0.018, "TASK": -0.016, "LAK": -0.028}, {"member": "Cu", "note": "In TASK and LAK its carriers are neither clearly free nor clearly bound. In TASK and LAK a band edge isn't well defined. In r²SCAN it mixes so much with the band that its mass is rough.", "r²SCAN": -0.086}, {"member": "Ga", "note": "In r²SCAN, TASK and LAK it has a moment. In r²SCAN its carriers are neither clearly free nor clearly bound. In r²SCAN and LAK a band edge isn't well defined. In TASK other states lie between the host's edges, so the cell's own gap is narrower.", "TASK": 0.037}, {"member": "In", "note": "In r²SCAN, TASK and LAK it has a moment. In r²SCAN its carriers are neither clearly free nor clearly bound. In r²SCAN and TASK a band edge isn't well defined. In LAK other states lie between the host's edges, so the cell's own gap is narrower.", "LAK": -0.021}], "agreement": {"margin": 0.01, "all methods": {"on_each_member's_sign": {"agree": 2, "disagree": 0, "too_close_to_tell": 1}, "on_each_pair's_order": {"agree": 2, "disagree": 0, "too_close_to_tell": 1}}, "TASK against r²SCAN": {"on_each_member's_sign": {"agree": 2, "disagree": 0, "too_close_to_tell": 1}, "on_each_pair's_order": {"agree": 2, "disagree": 0, "too_close_to_tell": 1}, "mean_difference": -0.00133, "mean_absolute_difference_as_percent_of_the_mean_size": 20.5, "mean_absolute_difference_in_changes_between_members_as_percent_of_their_mean_size": 21.7}, "LAK against r²SCAN": {"on_each_member's_sign": {"agree": 2, "disagree": 0, "too_close_to_tell": 1}, "on_each_pair's_order": {"agree": 2, "disagree": 0, "too_close_to_tell": 1}, "mean_difference": -0.00667, "mean_absolute_difference_as_percent_of_the_mean_size": 51.3, "mean_absolute_difference_in_changes_between_members_as_percent_of_their_mean_size": 21.7}}}, {"quantity": "the change in the gap once the lattice is free, in eV", "methods_and_checks": ["Plane-wave PAW calculations in VASP 6.6.1 (our patched build) of ordered supercells with the undoped lattice, on r²SCAN's structures (with rVV10 in a layered host), with no spin–orbit coupling. Our own script unfolds their bands onto the host's. None of these functionals has the carriers' dynamical screening, which narrows a real doped crystal's gap, and only the hybrid has part of their exchange. The gap's narrowing by carriers missed our check: for Si in β-Ga₂O₃ and Zn in GaAs, HSE06 gave only about 12% of that inferred from measurements, and the meta-GGAs about 5%. For 11 isovalent dopants in tetrahedral hosts and In₂O₃, HSE06's change of gap, with the lattice free, always had the measured sign, and a median error of 0.02 eV, or 18% (15 to 34% in the meta-GGAs). It missed our check on the differences between one host's dopants. The array's shape matters. For 147 dopants in two shapes of cell, scaled to one concentration, r²SCAN's change of gap differed by a median of 0.012 eV (28% of it), and for one in ten by over 0.04 eV, or more than its own size. The edges are the host's own, at Γ and at Γ, and each is the mean of any states that the dopant splits, at one k-point of the cell. Its own states, a split-off one or another valley may lie further into the gap. To that is added the undoped host's change of gap, in r²SCAN, under the strain that would free the doped cell."], "members": [{"member": "Li", "r²SCAN": 0.007, "TASK": 0.004, "LAK": 0.002}, {"member": "Na", "r²SCAN": -0.037, "TASK": -0.04, "LAK": -0.042}, {"member": "Cu", "note": "In TASK and LAK its carriers are neither clearly free nor clearly bound. In TASK and LAK a band edge isn't well defined. In r²SCAN it mixes so much with the band that its mass is rough.", "r²SCAN": -0.074}, {"member": "Ga", "note": "In r²SCAN, TASK and LAK it has a moment. In r²SCAN its carriers are neither clearly free nor clearly bound. In r²SCAN and LAK a band edge isn't well defined. In TASK other states lie between the host's edges, so the cell's own gap is narrower.", "TASK": 0.021}, {"member": "In", "note": "In r²SCAN, TASK and LAK it has a moment. In r²SCAN its carriers are neither clearly free nor clearly bound. In r²SCAN and TASK a band edge isn't well defined. In LAK other states lie between the host's edges, so the cell's own gap is narrower.", "LAK": -0.053}], "agreement": {"margin": 0.01, "all methods": {"on_each_member's_sign": {"agree": 1, "disagree": 0, "too_close_to_tell": 1}, "on_each_pair's_order": {"agree": 1, "disagree": 0}}, "TASK against r²SCAN": {"on_each_member's_sign": {"agree": 1, "disagree": 0, "too_close_to_tell": 1}, "on_each_pair's_order": {"agree": 1, "disagree": 0}, "mean_difference": -0.003, "mean_absolute_difference_as_percent_of_the_mean_size": 13.6, "mean_absolute_difference_in_changes_between_members_as_percent_of_their_mean_size": 0.0}, "LAK against r²SCAN": {"on_each_member's_sign": {"agree": 1, "disagree": 0, "too_close_to_tell": 1}, "on_each_pair's_order": {"agree": 1, "disagree": 0}, "mean_difference": -0.005, "mean_absolute_difference_as_percent_of_the_mean_size": 22.7, "mean_absolute_difference_in_changes_between_members_as_percent_of_their_mean_size": 0.0}}}, {"quantity": "the Fermi level's depth into the valence band, in eV", "methods_and_checks": ["Plane-wave PAW calculations in VASP 6.6.1 (our patched build) of ordered supercells with the undoped lattice, on r²SCAN's structures (with rVV10 in a layered host), with no spin–orbit coupling. Our own script unfolds their bands onto the host's. The rise of the absorption edge, or of the Fermi level over the valence edge, missed our check: for 10 donors in oxides and GaN, HSE06's was always above the measured one, by a median of 0.24 eV, or 82%, and the meta-GGAs' by 0.23 to 0.29 eV. It had the right order in 39 of the 41 pairs of one lab's samples that differ by over 0.05 eV. Between two shapes of cell, for 120 donors and acceptors in r²SCAN, the dopant's effect on the Fermi level differed by a median of 0.006 eV (2% of its depth), and for one in ten by over 0.04 eV (9%). Its effect on the mass differed by under 4% of the mass for nine in ten."], "members": [{"member": "Li", "r²SCAN": 0.099, "TASK": 0.101, "LAK": 0.1}, {"member": "Na", "r²SCAN": 0.093, "TASK": 0.095, "LAK": 0.094}, {"member": "Cu", "note": "In TASK and LAK its carriers are neither clearly free nor clearly bound. In TASK and LAK a band edge isn't well defined. In r²SCAN it mixes so much with the band that its mass is rough.", "r²SCAN": 0.087}], "agreement": {"margin": 0.03, "all methods": {"on_each_member's_sign": {"agree": 2, "disagree": 0}, "on_each_pair's_order": {"agree": 0, "disagree": 0, "too_close_to_tell": 1}}, "TASK against r²SCAN": {"on_each_member's_sign": {"agree": 2, "disagree": 0}, "on_each_pair's_order": {"agree": 0, "disagree": 0, "too_close_to_tell": 1}, "mean_difference": 0.002, "mean_absolute_difference_as_percent_of_the_mean_size": 2.1, "mean_absolute_difference_in_changes_between_members_as_percent_of_their_mean_size": null}, "LAK against r²SCAN": {"on_each_member's_sign": {"agree": 2, "disagree": 0}, "on_each_pair's_order": {"agree": 0, "disagree": 0, "too_close_to_tell": 1}, "mean_difference": 0.001, "mean_absolute_difference_as_percent_of_the_mean_size": 1.0, "mean_absolute_difference_in_changes_between_members_as_percent_of_their_mean_size": null}}}, {"quantity": "the holes' optical mass, in free electron masses", "methods_and_checks": ["Plane-wave PAW calculations in VASP 6.6.1 (our patched build) of ordered supercells with the undoped lattice, on r²SCAN's structures (with rVV10 in a layered host), with no spin–orbit coupling. Our own script unfolds their bands onto the host's. The masses missed our check against measured plasma energies: for 10 pairs of host and dopant, HSE06's median error was 32%, and the meta-GGAs' 19 to 34%. In HSE06, Mo in In₂O₃ got no mass, and counts as a miss. P in Ge was within 1%, Sn in In₂O₃ about 10% too light, C in GaAs 45% too heavy, and Nb in SrTiO₃ 65% too light. Two labs' masses for Al in ZnO themselves differ by a factor of 1.8. Between two shapes of cell, for 120 donors and acceptors in r²SCAN, the dopant's effect on the Fermi level differed by a median of 0.006 eV (2% of its depth), and for one in ten by over 0.04 eV (9%). Its effect on the mass differed by under 4% of the mass for nine in ten."], "members": [{"member": "Li", "r²SCAN": 0.513, "TASK": 0.514, "LAK": 0.52}, {"member": "Na", "r²SCAN": 0.554, "TASK": 0.557, "LAK": 0.56}, {"member": "Cu", "note": "In TASK and LAK its carriers are neither clearly free nor clearly bound. In TASK and LAK a band edge isn't well defined. In r²SCAN it mixes so much with the band that its mass is rough.", "r²SCAN": 0.599}], "agreement": {"margin": 0.05, "all methods": {"on_each_member's_sign": {"agree": 2, "disagree": 0}, "on_each_pair's_order": {"agree": 0, "disagree": 0, "too_close_to_tell": 1}}, "TASK against r²SCAN": {"on_each_member's_sign": {"agree": 2, "disagree": 0}, "on_each_pair's_order": {"agree": 0, "disagree": 0, "too_close_to_tell": 1}, "mean_difference": 0.002, "mean_absolute_difference_as_percent_of_the_mean_size": 0.4, "mean_absolute_difference_in_changes_between_members_as_percent_of_their_mean_size": null}, "LAK against r²SCAN": {"on_each_member's_sign": {"agree": 2, "disagree": 0}, "on_each_pair's_order": {"agree": 0, "disagree": 0, "too_close_to_tell": 1}, "mean_difference": 0.0065, "mean_absolute_difference_as_percent_of_the_mean_size": 1.2, "mean_absolute_difference_in_changes_between_members_as_percent_of_their_mean_size": null}}}, {"quantity": "the holes' optical mass over that of the undoped host's rigid bands with as many, less one, in %", "methods_and_checks": ["Plane-wave PAW calculations in VASP 6.6.1 (our patched build) of ordered supercells with the undoped lattice, on r²SCAN's structures (with rVV10 in a layered host), with no spin–orbit coupling. Our own script unfolds their bands onto the host's. Between two shapes of cell, for 120 donors and acceptors in r²SCAN, the dopant's effect on the Fermi level differed by a median of 0.006 eV (2% of its depth), and for one in ten by over 0.04 eV (9%). Its effect on the mass differed by under 4% of the mass for nine in ten."], "members": [{"member": "Li", "r²SCAN": 3.0, "TASK": 3.0, "LAK": 3.0}, {"member": "Na", "r²SCAN": 11.0, "TASK": 12.0, "LAK": 11.0}, {"member": "Cu", "note": "In TASK and LAK its carriers are neither clearly free nor clearly bound. In TASK and LAK a band edge isn't well defined. In r²SCAN it mixes so much with the band that its mass is rough.", "r²SCAN": 21.0}], "agreement": {"margin": 8.0, "all methods": {"on_each_member's_sign": {"agree": 1, "disagree": 0, "too_close_to_tell": 1}, "on_each_pair's_order": {"agree": 0, "disagree": 0, "too_close_to_tell": 1}}, "TASK against r²SCAN": {"on_each_member's_sign": {"agree": 1, "disagree": 0, "too_close_to_tell": 1}, "on_each_pair's_order": {"agree": 0, "disagree": 0, "too_close_to_tell": 1}, "mean_difference": 0.5, "mean_absolute_difference_as_percent_of_the_mean_size": null, "mean_absolute_difference_in_changes_between_members_as_percent_of_their_mean_size": null}, "LAK against r²SCAN": {"on_each_member's_sign": {"agree": 1, "disagree": 0, "too_close_to_tell": 1}, "on_each_pair's_order": {"agree": 0, "disagree": 0, "too_close_to_tell": 1}, "mean_difference": 0.0, "mean_absolute_difference_as_percent_of_the_mean_size": null, "mean_absolute_difference_in_changes_between_members_as_percent_of_their_mean_size": null}}}, {"quantity": "the rise of the vertical absorption edge with holes, at the undoped lattice, in eV", "methods_and_checks": ["Plane-wave PAW calculations in VASP 6.6.1 (our patched build) of ordered supercells with the undoped lattice, on r²SCAN's structures (with rVV10 in a layered host), with no spin–orbit coupling. Our own script unfolds their bands onto the host's. None of these functionals has the carriers' dynamical screening, which narrows a real doped crystal's gap, and only the hybrid has part of their exchange. The rise of the absorption edge, or of the Fermi level over the valence edge, missed our check: for 10 donors in oxides and GaN, HSE06's was always above the measured one, by a median of 0.24 eV, or 82%, and the meta-GGAs' by 0.23 to 0.29 eV. It had the right order in 39 of the 41 pairs of one lab's samples that differ by over 0.05 eV."], "members": [{"member": "Li", "r²SCAN": 0.182, "TASK": 0.176, "LAK": 0.177}, {"member": "Na", "r²SCAN": 0.155, "TASK": 0.148, "LAK": 0.149}, {"member": "Cu", "note": "In TASK and LAK its carriers are neither clearly free nor clearly bound. In TASK and LAK a band edge isn't well defined. In r²SCAN it mixes so much with the band that its mass is rough.", "r²SCAN": 0.078}], "agreement": {"margin": 0.03, "all methods": {"on_each_member's_sign": {"agree": 2, "disagree": 0}, "on_each_pair's_order": {"agree": 0, "disagree": 0, "too_close_to_tell": 1}}, "TASK against r²SCAN": {"on_each_member's_sign": {"agree": 2, "disagree": 0}, "on_each_pair's_order": {"agree": 0, "disagree": 0, "too_close_to_tell": 1}, "mean_difference": -0.0065, "mean_absolute_difference_as_percent_of_the_mean_size": 3.9, "mean_absolute_difference_in_changes_between_members_as_percent_of_their_mean_size": null}, "LAK against r²SCAN": {"on_each_member's_sign": {"agree": 2, "disagree": 0}, "on_each_pair's_order": {"agree": 0, "disagree": 0, "too_close_to_tell": 1}, "mean_difference": -0.0055, "mean_absolute_difference_as_percent_of_the_mean_size": 3.3, "mean_absolute_difference_in_changes_between_members_as_percent_of_their_mean_size": null}}}, {"quantity": "the lattice's mean linear strain over the dopants' density, in Å³", "methods_and_checks": ["r²SCAN in VASP 6.6.1 (our patched build): the stress of an ordered supercell, relaxed at the undoped lattice, over the host's stiffness. Against measured lattices, for 17 dopants in Si, Ge, diamond, GaAs, GaSb and two oxides, the median error in the strain over the dopants' density was 0.25 Å³, or 9%, with every sign right, which passed our check. In those oxides, Nb's in SrTiO₃ was 1% too large, and Sn's in In₂O₃ 37% too small. It has no layered host."], "members": [{"member": "Li", "r²SCAN": -0.47}, {"member": "Na", "r²SCAN": 4.93}, {"member": "Cu", "note": "In TASK and LAK its carriers are neither clearly free nor clearly bound. In TASK and LAK a band edge isn't well defined. In r²SCAN it mixes so much with the band that its mass is rough.", "r²SCAN": -2.99}, {"member": "Ga", "note": "In r²SCAN, TASK and LAK it has a moment. In r²SCAN its carriers are neither clearly free nor clearly bound. In r²SCAN and LAK a band edge isn't well defined. In TASK other states lie between the host's edges, so the cell's own gap is narrower.", "r²SCAN": 3.77}, {"member": "In", "note": "In r²SCAN, TASK and LAK it has a moment. In r²SCAN its carriers are neither clearly free nor clearly bound. In r²SCAN and TASK a band edge isn't well defined. In LAK other states lie between the host's edges, so the cell's own gap is narrower.", "r²SCAN": 7.61}]}, {"quantity": "the scattering potential for holes, in eV Å³", "methods_and_checks": ["Plane-wave PAW calculations in VASP 6.6.1 (our patched build) of ordered supercells with the undoped lattice, on r²SCAN's structures (with rVV10 in a layered host), with no spin–orbit coupling. Our own script unfolds their bands onto the host's. The array folds host states near the valence edge onto each other, and the dopant's self-consistent potential mixes them. The scattering potential is the root-mean-square matrix element between those that first become nearly level, about 0.14 eV from the edge and 0.45 Å⁻¹ apart, times the cell's volume. Where a second band is nearly level at the same wavevector, the mean includes the element with it too, which may be zero by symmetry. In the Born approximation the rate of scattering between them goes as its square. It isn't a mobility, and says nothing of scattering between other states. It's left out where the dopant mixes them strongly with further levels. It hasn't been checked against measurements."], "members": [{"member": "Li", "r²SCAN": 20.0, "TASK": 19.0, "LAK": 19.0}, {"member": "Na", "r²SCAN": 24.0, "TASK": 23.0, "LAK": 24.0}], "agreement": {"margin": 10.0, "all methods": {"on_each_member's_sign": {"agree": 2, "disagree": 0}, "on_each_pair's_order": {"agree": 0, "disagree": 0, "too_close_to_tell": 1}}, "TASK against r²SCAN": {"on_each_member's_sign": {"agree": 2, "disagree": 0}, "on_each_pair's_order": {"agree": 0, "disagree": 0, "too_close_to_tell": 1}, "mean_difference": -1.0, "mean_absolute_difference_as_percent_of_the_mean_size": 4.5, "mean_absolute_difference_in_changes_between_members_as_percent_of_their_mean_size": null}, "LAK against r²SCAN": {"on_each_member's_sign": {"agree": 2, "disagree": 0}, "on_each_pair's_order": {"agree": 0, "disagree": 0, "too_close_to_tell": 1}, "mean_difference": -0.5, "mean_absolute_difference_as_percent_of_the_mean_size": 2.3, "mean_absolute_difference_in_changes_between_members_as_percent_of_their_mean_size": null}}}, {"quantity": "the scattering potential for electrons, in eV Å³", "methods_and_checks": ["Plane-wave PAW calculations in VASP 6.6.1 (our patched build) of ordered supercells with the undoped lattice, on r²SCAN's structures (with rVV10 in a layered host), with no spin–orbit coupling. Our own script unfolds their bands onto the host's. The array folds host states near the conduction edge onto each other, and the dopant's self-consistent potential mixes them. The scattering potential is the root-mean-square matrix element between those that first become nearly level, about 0.42 eV from the edge and 0.90 Å⁻¹ apart, times the cell's volume. Where a second band is nearly level at the same wavevector, the mean includes the element with it too, which may be zero by symmetry. In the Born approximation the rate of scattering between them goes as its square. It isn't a mobility, and says nothing of scattering between other states. It's left out where the dopant mixes them strongly with further levels. It hasn't been checked against measurements."], "members": [{"member": "Al", "r²SCAN": 130.0, "TASK": 96.0, "LAK": 140.0}, {"member": "Ga", "note": "In r²SCAN, TASK and LAK it has a moment. In r²SCAN its carriers are neither clearly free nor clearly bound. In r²SCAN and LAK a band edge isn't well defined. In TASK other states lie between the host's edges, so the cell's own gap is narrower.", "TASK": 75.0}]}, {"quantity": "the gap between the cell's own filled and empty bands, at the undoped lattice, in eV", "methods_and_checks": ["Plane-wave PAW calculations in VASP 6.6.1 (our patched build) of ordered supercells with the undoped lattice, on r²SCAN's structures (with rVV10 in a layered host), with no spin–orbit coupling. Our own script unfolds their bands onto the host's. It's over the k-points that were run, and counts the dopant's own bands. It's negative where they overlap, and isn't given where the carriers are clearly free or a band is partly filled."], "members": [{"member": "Cu", "note": "In TASK and LAK its carriers are neither clearly free nor clearly bound. In TASK and LAK a band edge isn't well defined. In r²SCAN it mixes so much with the band that its mass is rough."}, {"member": "Ga", "note": "In r²SCAN, TASK and LAK it has a moment. In r²SCAN its carriers are neither clearly free nor clearly bound. In r²SCAN and LAK a band edge isn't well defined. In TASK other states lie between the host's edges, so the cell's own gap is narrower.", "r²SCAN": 0.01, "TASK": 0.356, "LAK": 0.247}, {"member": "In", "note": "In r²SCAN, TASK and LAK it has a moment. In r²SCAN its carriers are neither clearly free nor clearly bound. In r²SCAN and TASK a band edge isn't well defined. In LAK other states lie between the host's edges, so the cell's own gap is narrower.", "r²SCAN": -0.048, "TASK": 0.368, "LAK": 0.227}], "agreement": {"margin": 0.01, "all methods": {"on_each_member's_sign": {"agree": 0, "disagree": 1, "too_close_to_tell": 1}, "on_each_pair's_order": {"agree": 0, "disagree": 1}}, "TASK against r²SCAN": {"on_each_member's_sign": {"agree": 0, "disagree": 1, "too_close_to_tell": 1}, "on_each_pair's_order": {"agree": 0, "disagree": 1}, "mean_difference": 0.381, "mean_absolute_difference_as_percent_of_the_mean_size": 1313.8, "mean_absolute_difference_in_changes_between_members_as_percent_of_their_mean_size": 120.7}, "LAK against r²SCAN": {"on_each_member's_sign": {"agree": 0, "disagree": 1, "too_close_to_tell": 1}, "on_each_pair's_order": {"agree": 1, "disagree": 0}, "mean_difference": 0.256, "mean_absolute_difference_as_percent_of_the_mean_size": 882.8, "mean_absolute_difference_in_changes_between_members_as_percent_of_their_mean_size": 65.5}}}]}